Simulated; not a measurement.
{"material": "amorphous SiO₂/largely crystalline HfO₂ with an oxide layer of 50% Sr and 50% Zr", "family": "dipole layers between amorphous silica and largely crystalline hafnia", "design": {"dopant": "Zr", "codopant": "Sr", "share": 50}, "added_cations_1e14_per_cm2": {"Sr": 3.63, "Zr": 3.63}, "method": "Learned potentials made this structure. NEP89 quenched the two films, and PET-MAD relaxed them, and then, with every mass set to 25 u, melted the middle of the stack at 5000 K, held it at 3200 K for 4.5 ps, cooled it to 1400 K in 9 ps and then to 100 K, and relaxed it. r²SCAN at 500 eV (PAW, Γ point, dipole correction) then relaxed it for up to 12 steps, towards 0.12 eV/Å. Atoms tagged 0 stayed where the potentials put them, and those tagged 2 moved as one body. The undoped stacks' and crystalline oxides' values were calculated beforehand in the DFT code, with the same PAW files. A threshold shift is the vacuum step of a blank, which is the same stack with a layer of HfO₂, less this stack's.", "check_against_measurements": "This method missed its check: for six elements, differences between mean shifts were 0.32 V off, where 0.25 was allowed and predicting no change gives 0.44. That supports a large change's direction, and not its size. The other quantities are unchecked. Measured with Sr alone, in other stacks: the most negative of five caps of unknown dose (Kirsch et al., Applied Physics Letters, 2008), whose shifts were 0.25 to 0.6 V in size (Sivasubramani et al., VLSI Symposium 2007). No measured shift was compared for Zr.", "limits": "There is no silicon channel, gate metal or fixed charge, and the layer was put at the interface by hand. The potentials have no explicit long-range electrostatics. PET-MAD's energies favour large dipoles more than r²SCAN's do, so it probably exaggerates differences between layers. The slab's free faces can set its gap. The melt's height is fixed by an assumed volume for each oxide, which the added thickness mostly repeats.", "note": "This is one small glass. Its step scatters from glass to glass by 0.6 to 1.2 V, depending on the layer, so only the mean of many is a prediction. A state's shares are as the DFT code divides it among the atoms, and another division would give other shares.", "zero_of_the_shifts": "The blank only adds HfO₂ to HfO₂, which should shift nothing, yet its vacuum step lies 0.26 ± 0.05 V from that of the stack with no layer, for an unknown cause. So the zero of these shifts is unsure by about that much, and those from the blank were mostly more negative than the measured ones.", "threshold_shift_of_all_cells_V": {"mean": -0.602, "standard_error": 0.078, "cells": 128, "mean_from_the_stack_with_no_layer": -0.338}, "r2SCAN": {"vacuum_step_hafnia_less_silica_eV": -0.633, "slab_gap_eV": 4.363, "highest_filled_state_shares": {"O": 0.94, "Si": 0.0, "Hf": 0.02, "Zr": 0.02, "Sr": 0.02}, "lowest_empty_state_shares": {"O": 0.44, "Si": 0.02, "Hf": 0.15, "Zr": 0.37, "Sr": 0.03}, "threshold_shift_V": -0.795, "largest_force_left_eV_per_angstrom": 1.208, "dopants": {"Sr": {"effective_coordination_number": 4.56, "oxygen_bond_angstrom": 2.521, "share_of_its_oxygens_on_Si": 0.63, "share_of_its_oxygens_on_Hf": 0.32}, "Zr": {"effective_coordination_number": 4.72, "oxygen_bond_angstrom": 2.064, "share_of_its_oxygens_on_Si": 0.33, "share_of_its_oxygens_on_Hf": 0.5}}, "Si_O_Si_bridges": 43, "oxygens_on_one_Si": 10, "O_O_bonds": 0}, "structure_from_the_learned_potentials": {"cell_angstrom": [10.5, 10.5, 29.0], "elements": "O Si Si Si O O O Si O O O Si Si O Si O Si Si Si O Si O O Si O O O Si Si O O O O O Si O O Si O O Si O O O O Si O O Si O O O O Si O Si O O O Si Si O O Si O O O O O O O O O O O O O O O Hf O O O Hf O O O Hf O O Hf O Hf O O O O Hf O O O Hf O O Hf O O Hf Hf Hf O O O Hf O Hf O O O O O Hf Hf Hf Hf O O O Hf Hf O O Hf O O O Hf Hf Hf O Hf O O O O O O O O Zr Sr O O Zr O Sr Zr Sr Sr O O Zr O O", "tags": "00111100000110111001000110100110001110100111110011010100111110001101111012212111111212121221211121122221122121122121221212122111122212221121222111111111111111111111", "positions_angstrom": [[3.377, 3.662, 5.836], [4.443, 4.417, 6.82], [7.243, 6.684, 8.934], [3.705, 0.372, 12.48], [7.474, 0.117, 11.714], [1.561, 5.826, 11.201], [4.053, 10.207, 8.285], [3.452, 9.07, 7.282], [10.32, 10.194, 5.65], [0.429, 7.787, 6.933], [9.6, 4.135, 7.148], [2.481, 8.12, 13.179], [4.796, 0.485, 9.591], [0.727, 4.237, 5.193], [6.992, 4.241, 16.362], [4.429, 10.393, 11.069], [0.633, 7.172, 11.135], [1.226, 7.245, 8.282], [0.24, 4.218, 8.266], [6.994, 3.978, 18.016], [5.361, 7.169, 6.765], [0.87, 9.965, 8.105], [9.397, 2.346, 5.159], [7.829, 9.523, 12.883], [0.918, 1.112, 9.875], [4.699, 8.564, 6.378], [8.112, 2.31, 10.52], [9.644, 3.925, 5.561], [10.428, 0.563, 8.78], [1.297, 8.275, 12.09], [9.047, 0.091, 9.487], [4.219, 6.012, 6.698], [7.773, 5.666, 7.792], [6.551, 6.678, 5.773], [1.406, 2.022, 11.082], [4.478, 2.095, 9.891], [10.045, 3.853, 9.669], [0.819, 9.331, 6.605], [3.558, 3.408, 15.617], [2.749, 7.837, 8.12], [1.814, 3.294, 6.039], [8.222, 7.837, 9.554], [2.363, 1.196, 12.047], [9.335, 9.502, 13.289], [7.376, 8.044, 12.229], [2.908, 5.429, 12.026], [6.019, 4.172, 6.428], [0.948, 5.666, 8.378], [7.77, 0.723, 10.256], [6.412, 0.485, 9.364], [9.992, 1.498, 7.527], [9.62, 6.821, 11.56], [1.41, 1.772, 5.629], [3.675, 3.509, 9.821], [2.364, 9.515, 6.154], [7.235, 5.285, 6.283], [3.44, 6.858, 12.685], [2.168, 3.233, 10.302], [0.639, 7.807, 9.665], [9.347, 3.32, 11.066], [8.132, 7.195, 11.093], [4.112, 3.984, 8.345], [5.928, 7.349, 8.293], [10.37, 1.303, 5.945], [7.109, 5.989, 10.458], [0.089, 2.55, 11.85], [1.483, 3.366, 7.637], [8.566, 0.234, 16.296], [6.864, 9.862, 14.176], [8.677, 4.28, 12.102], [5.554, 5.173, 13.787], [8.346, 4.826, 5.166], [6.978, 6.589, 18.239], [3.461, 5.254, 22.023], [10.46, 0.003, 22.02], [8.688, 1.355, 20.107], [6.96, 7.781, 21.833], [5.294, 3.859, 19.926], [2.041, 5.908, 16.376], [3.505, 8.04, 19.787], [5.201, 6.615, 20.179], [1.72, 9.151, 19.868], [2.159, 10.046, 16.387], [10.461, 3.78, 23.409], [5.611, 5.151, 16.42], [8.709, 2.486, 23.78], [8.736, 3.889, 19.818], [1.71, 1.116, 22.303], [3.374, 1.435, 18.064], [5.21, 7.738, 23.789], [3.461, 3.778, 23.406], [10.46, 9.358, 18.039], [5.212, 1.115, 22.303], [10.43, 6.66, 18.202], [1.727, 6.624, 20.121], [6.883, 9.285, 18.002], [3.459, 2.527, 21.82], [8.758, 0.086, 18.361], [5.19, 1.354, 20.093], [1.714, 4.926, 23.84], [3.46, 0.0, 22.017], [8.71, 6.372, 22.32], [1.71, 2.486, 23.774], [6.952, 1.336, 18.132], [1.718, 5.381, 18.405], [8.711, 10.182, 23.837], [10.461, 5.256, 22.028], [6.976, 8.014, 19.696], [10.46, 9.035, 23.416], [1.69, 0.066, 18.375], [5.118, 0.377, 16.348], [5.211, 2.485, 23.775], [10.453, 2.531, 21.822], [8.826, 5.382, 18.411], [5.211, 4.925, 23.839], [10.452, 8.028, 19.684], [10.452, 7.782, 21.834], [8.708, 7.739, 23.795], [3.316, 9.487, 13.218], [6.959, 2.529, 21.82], [8.726, 6.617, 20.148], [8.71, 1.119, 22.306], [7.001, 2.671, 19.69], [5.213, 6.367, 22.317], [6.962, 3.778, 23.408], [3.579, 9.274, 18.143], [5.262, 9.155, 19.996], [3.475, 4.246, 18.253], [5.218, 0.063, 18.445], [3.461, 9.034, 23.412], [6.963, 5.254, 22.025], [1.712, 10.181, 23.834], [10.499, 2.76, 19.646], [5.21, 10.181, 23.835], [1.708, 7.739, 23.787], [8.712, 4.927, 23.841], [5.185, 5.33, 18.551], [3.427, 2.753, 19.673], [6.961, 9.033, 23.415], [1.748, 1.367, 20.13], [1.711, 6.368, 22.317], [6.962, 0.001, 22.02], [3.458, 7.779, 21.832], [8.695, 9.147, 19.856], [0.041, 4.152, 17.978], [4.395, 7.373, 15.505], [6.983, 2.903, 15.465], [1.684, 3.884, 19.91], [1.438, 1.759, 15.039], [6.855, 0.861, 15.584], [0.824, 4.031, 15.076], [8.296, 5.212, 16.262], [10.496, 1.352, 18.192], [4.052, 5.256, 14.892], [4.035, 4.68, 10.979], [6.38, 3.968, 12.03], [3.282, 1.488, 15.54], [6.779, 7.528, 15.856], [0.162, 10.178, 15.038], [4.381, 1.251, 13.663], [1.791, 7.952, 14.619], [2.821, 7.936, 16.424], [2.608, 4.576, 13.354], [3.539, 6.764, 18.208]]}, "structure_after_r2SCAN": {"cell_angstrom": [10.5, 10.5, 29.0], "elements": "O Si Si Si O O O Si O O O Si Si O Si O Si Si Si O Si O O Si O O O Si Si O O O O O Si O O Si O O Si O O O O Si O O Si O O O O Si O Si O O O Si Si O O Si O O O O O O O O O O O O O O O Hf O O O Hf O O O Hf O O Hf O Hf O O O O Hf O O O Hf O O Hf O O Hf Hf Hf O O O Hf O Hf O O O O O Hf Hf Hf Hf O O O Hf Hf O O Hf O O O Hf Hf Hf O Hf O O O O O O O O Zr Sr O O Zr O Sr Zr Sr Sr O O Zr O O", "tags": "00111100000110111001000110100110001110100111110011010100111110001101111012212111111212121221211121122221122121122121221212122111122212221121222111111111111111111111", "positions_angstrom": [[3.377, 3.662, 5.836], [4.443, 4.417, 6.82], [7.25, 6.675, 8.935], [3.794, 0.246, 12.301], [7.498, -0.121, 11.596], [1.869, 5.644, 11.152], [4.053, 10.207, 8.285], [3.452, 9.07, 7.282], [10.32, 10.194, 5.65], [0.429, 7.787, 6.933], [9.6, 4.135, 7.148], [2.704, 7.919, 13.084], [4.887, 0.416, 9.517], [0.727, 4.237, 5.193], [7.81, 3.918, 16.03], [4.458, 10.215, 10.911], [0.83, 6.905, 11.098], [1.226, 7.245, 8.282], [0.24, 4.218, 8.266], [7.772, 3.618, 17.665], [5.361, 7.169, 6.765], [0.87, 9.965, 8.105], [9.397, 2.346, 5.159], [8.31, 9.503, 12.716], [0.847, 1.16, 9.894], [4.699, 8.564, 6.378], [8.259, 2.119, 10.531], [9.644, 3.925, 5.561], [10.428, 0.563, 8.78], [1.32, 7.93, 12.238], [9.081, -0.061, 9.396], [4.219, 6.012, 6.698], [7.773, 5.666, 7.792], [6.551, 6.678, 5.773], [1.475, 2.019, 11.068], [4.627, 2.013, 9.852], [10.059, 3.829, 9.675], [0.819, 9.331, 6.605], [4.74, 2.981, 15.274], [2.749, 7.837, 8.12], [1.814, 3.294, 6.039], [8.354, 7.748, 9.513], [2.458, 1.132, 11.966], [9.804, 9.825, 12.858], [7.96, 7.904, 12.27], [3.258, 5.349, 11.988], [6.019, 4.172, 6.428], [0.948, 5.666, 8.378], [7.841, 0.577, 10.187], [6.493, 0.402, 9.28], [9.992, 1.498, 7.527], [9.825, 6.361, 11.342], [1.41, 1.772, 5.629], [3.83, 3.427, 9.818], [2.364, 9.515, 6.154], [7.235, 5.285, 6.283], [3.743, 6.874, 12.384], [2.316, 3.148, 10.267], [0.797, 7.775, 9.736], [9.383, 3.254, 11.075], [8.366, 6.971, 10.993], [4.112, 3.984, 8.345], [5.928, 7.349, 8.293], [10.37, 1.303, 5.945], [7.158, 5.957, 10.435], [0.223, 2.645, 11.879], [1.483, 3.366, 7.637], [9.481, -0.076, 16.05], [7.493, 9.594, 14.122], [8.557, 4.099, 12.103], [5.884, 5.225, 13.493], [8.346, 4.826, 5.166], [7.845, 6.197, 17.968], [4.304, 4.838, 21.705], [11.303, -0.413, 21.702], [9.499, 0.967, 19.793], [7.803, 7.365, 21.515], [6.142, 3.495, 19.6], [2.786, 5.464, 16.102], [4.322, 7.659, 19.486], [6.018, 6.22, 19.855], [2.547, 8.762, 19.608], [2.892, 9.79, 16.077], [11.304, 3.364, 23.091], [6.484, 4.912, 16.054], [9.552, 2.07, 23.462], [9.536, 3.505, 19.476], [2.554, 0.701, 21.985], [4.124, 1.13, 17.743], [6.053, 7.323, 23.471], [4.304, 3.362, 23.088], [11.309, 8.975, 17.786], [6.056, 0.7, 21.985], [11.283, 6.278, 17.896], [2.568, 6.223, 19.828], [7.741, 9.011, 17.795], [4.302, 2.111, 21.502], [9.609, -0.321, 18.094], [6.021, 0.97, 19.758], [2.558, 4.51, 23.522], [4.304, -0.416, 21.699], [9.554, 5.956, 22.002], [2.553, 2.07, 23.456], [7.774, 1.013, 17.756], [2.548, 4.985, 18.143], [9.554, 9.767, 23.519], [11.305, 4.84, 21.71], [7.814, 7.635, 19.386], [11.303, 8.62, 23.098], [2.49, -0.279, 18.127], [5.868, 0.067, 16.106], [6.054, 2.069, 23.457], [11.296, 2.115, 21.504], [9.649, 5.026, 18.104], [6.054, 4.509, 23.521], [11.293, 7.63, 19.399], [11.295, 7.367, 21.516], [9.551, 7.324, 23.477], [3.265, 9.438, 13.104], [7.802, 2.113, 21.502], [9.591, 6.211, 19.844], [9.553, 0.703, 21.988], [7.821, 2.295, 19.36], [6.056, 5.952, 21.999], [7.805, 3.362, 23.09], [4.333, 8.953, 17.859], [6.068, 8.746, 19.68], [4.329, 3.896, 17.925], [6.032, -0.336, 18.149], [4.304, 8.618, 23.094], [7.806, 4.838, 21.707], [2.555, 9.765, 23.516], [11.313, 2.38, 19.346], [6.053, 9.765, 23.517], [2.551, 7.324, 23.469], [9.556, 4.511, 23.523], [6.043, 4.986, 18.231], [4.274, 2.392, 19.357], [7.804, 8.618, 23.097], [2.59, 0.982, 19.839], [2.554, 5.953, 21.999], [7.805, -0.415, 21.702], [4.302, 7.363, 21.514], [9.546, 8.735, 19.589], [0.866, 3.769, 17.68], [4.928, 7.135, 15.231], [7.729, 2.593, 15.093], [2.52, 3.491, 19.602], [2.187, 1.715, 14.982], [7.7, 0.57, 15.548], [1.088, 3.868, 15.021], [9.211, 4.741, 15.907], [11.32, 0.988, 17.922], [4.56, 4.872, 14.856], [4.3, 4.508, 10.98], [6.394, 3.181, 12.437], [3.993, 1.174, 15.398], [7.212, 6.948, 14.529], [0.892, 10.166, 14.574], [4.736, 1.05, 13.32], [2.206, 7.632, 14.577], [3.439, 7.668, 16.214], [3.01, 4.555, 13.362], [4.318, 6.414, 17.878]]}, "run_times": ["melt and quench of 2 cells with the learned potential PET-MAD, 64 runs (164 atoms): 3,184 to 4,962 s each on 4 vCPUs (AMD EPYC, Intel Xeon).", "r²SCAN relaxation, 128 runs (164 atoms): 120 to 1,260 s each on 16 vCPUs (AMD EPYC, Intel Xeon).", "HSE06 single point, 4 runs (164 atoms): 461 to 1,024 s each on 16 vCPUs (AMD EPYC, Intel Xeon)."]}